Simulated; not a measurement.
{"formula": "Nb0.75Y0.25B2", "space_group": "P6/mmm", "property": "random alloy", "of": {"alloy": "Nb1-xYxB2", "x": 0.25}, "method": {"name": "r²SCAN on a special quasirandom cell of 60 atoms, at 0 K and without the entropy of mixing", "program": "The DFT code, and icet 4.0 for the arrangement", "known_error": "We have no test on such alloys, and in our tests on eight alloys of two metals, the mixing energy missed the measured or fitted one by 17 meV per atom on average, and by 48 in Cu–Au."}, "notes": ["Neither end member was found to have moments, and the cell was calculated without spin.", "The distances are means over each shared site's 12 nearest atoms.", "Our list of phases has no other structure of this formula, so none was compared."], "values": {"mixing_energy_meV_per_atom": -18.5, "interaction_parameter_eV_per_shared_site": -0.296, "formation_energy_eV_per_atom": -0.741, "density_g_per_cm3": 6.41, "volume_Å3_per_atom": 9.81, "volume_above_vegards_law_percent": -1.1, "mean_nearest_neighbour_distances_Å": {"Nb–B": 2.49, "Y–B": 2.54}}, "structure": {"cell": {"a": 3.132, "c": 3.464}, "sites": [[{"Nb": 0.75, "Y": 0.25}, "1a", 0, 0, 0], ["B", "2d", "1/3", "2/3", 0.5]], "relaxed_in": "r²SCAN", "starting_structure": "one between the relaxed NbB2 and YB2, both begun in the structure of NbB2, which is a calculated one from the Materials Project"}, "ground_state": {"method": "r²SCAN", "program": "dft", "energy_above_hull_meV_per_atom": 34}, "notes_on_the_results": {"notes": ["Among measured and predicted phases the hull is of YNbB4 (P6/mmm), Nb5B12 (R-3m) and Nb2B3 (Cmcm), and lies 53 meV per atom below the end members in this structure, from which the mixing energy is taken.", "The mixing energy takes the end members on the cell's own k-points, and would be −18.6 meV per atom with them on their usual meshes. In our tests on small cells of metals, the k-points left errors of up to 4 meV per atom in the mixing energy.", "The structure is the supercell's average, in NbB2's symmetry, and the atoms lie up to 0.10 Å from its sites. A learned potential took the relaxation's first steps, and DFT finished it.", "The formation energy is relative to bcc Nb, hcp Y (ferromagnetic in r²SCAN, unlike the real metal; the moments lower it by about 40 meV per atom) and α-rhombohedral B."]}, "run_times": {"this_property": ["r²SCAN single point, 9 runs (3 atoms): from 2 s (11×11×11 k-mesh, light settings) to 19 s (3,600 k-points) on 4 vCPUs (AMD EPYC), summing to 48 s.", "r²SCAN single point, 2 runs: 10 s (3 atoms, 3,600 k-points) and 1.9 min (60 atoms, 180 k-points) on 16 vCPUs (AMD EPYC).", "r²SCAN relaxation, 4 runs (3 atoms): from 4 s (1,584 k-points, 6 steps) to 10 s (6,800 k-points, 4 steps) on 4 vCPUs (AMD EPYC), summing to 29 s.", "r²SCAN relaxation (60 atoms, 80 k-points, 5 steps): 2.1 min on 16 vCPUs (AMD EPYC).", "r²SCAN single point with band energies, 2 runs (3 atoms): 5 s (1,440 k-points, bands at 414 k-points) and 6 s (2,028 k-points, bands at 540 k-points) on 4 vCPUs (AMD EPYC).", "The learned potential PET-MAD, first guess at the structure, which DFT may not use (3 atoms): 10 s on 4 vCPUs (AMD EPYC).", "The learned potential PET-MAD, relaxations of the shaken end members, with the choice of their supercell (60 atoms): 37 s on 4 vCPUs (AMD EPYC).", "icet and the learned potential PET-MAD, search for a special quasirandom structure, and its relaxation to start DFT from (60 atoms): 30 s on 4 vCPUs (AMD EPYC).", "Together these used 79 vCPU-minutes.", "Its runs, timed or not, include those on its pure end members."]}}